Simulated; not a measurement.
{"formula": "TbPtSi", "space_group": "Pnma", "property": "plasma frequency and Fermi velocity", "method": {"name": "r²SCAN", "program": "Our DFT code and BoltzTraP2 26.3.1", "known_error": "In our tests on 28 metals, its plasma frequencies missed the measured ones by 13% in the median and were mostly too high, most of all in the magnets Fe and FeSn, at 1.7 and 2.6 times the measured."}, "notes": ["BoltzTraP2 interpolated the bands from 2790 irreducible k-points. The sums over the Fermi surface are at 300 K, without spin–orbit coupling. The plasma frequency is Drude's, unscreened. All electrons are taken to have one mean free path λ, which isn't calculated. Correlations that make electrons heavier are left out.", "The remaining notes are on the crystal's structure and ground state.", "A real form can lie above another if it is made at high pressure or temperature. DFT can also misrank two forms, as r²SCAN puts rutile above anatase, and hcp Co above bcc.", "Tb is calculated as trivalent, with its 4f electrons held in the core, so their moment and levels are left out. Its PAW file is pslibrary's, regenerated with an added f projector that was set by agreement with VASP.", "The ground state's values with spin–orbit coupling are our DFT code's without it, plus the changes that VASP finds in r²SCAN, since our DFT code can't add it with our PAW files that hold 4f electrons in the core."], "structure": {"cell": {"a": 7.037, "b": 4.285, "c": 7.445}, "sites": [["Tb", "4c", 0.004, 0.25, 0.201], ["Pt", "4c", 0.3005, 0.25, 0.9154], ["Si", "4c", 0.1861, 0.25, 0.5877]], "relaxed_in": "r²SCAN", "starting_structure": "a calculated one from the Materials Project"}, "values": {"plasma_frequency_eV": 4.06, "rms_fermi_velocity_1e5_m_per_s": 5.28, "resistivity_times_mean_free_path_1e-16_ohm_m2": 16.7, "lowest_plasma_frequency_eV": 3.39, "highest_plasma_frequency_eV": 5.01, "resistivity_times_mean_free_path_along_best_axis_1e-16_ohm_m2": 10.6, "resistivity_times_mean_free_path_along_worst_axis_1e-16_ohm_m2": 24.4}, "ground_state": {"method": "r²SCAN", "program": "our DFT code", "energy_above_hull_meV_per_atom": 11, "magnetic_order_without_4f_moments": "none"}, "notes_on_the_results": {"notes": ["The plasma frequency is 5.01 eV along b, 3.58 along c and 3.39 along a, with a root mean square of 4.06. On their own k-mesh, these sums have 0.42 states per eV and atom at the Fermi level.", "The resistivity times λ is 10.6 × 10⁻¹⁶ Ω m² along b, 23.0 along c and 24.4 along a, with a harmonic mean of 16.7.", "The remaining notes are on the crystal's structure and ground state.", "The crystal lies 11 meV per atom above another structure of this formula, one from Alexandria in space group Imm2."]}, "run_times": {"this_property": ["Our DFT code, r²SCAN single point with band energies, 11 runs (12 atoms, 192 k-points): from 9 s (bands at 69 k-points) to 50 s (bands at 1,078 k-points) on 16 vCPUs (AMD EPYC), summing to 4.2 min.", "BoltzTraP2, band interpolation and Boltzmann transport, 5 runs (12 atoms, 6 bands): from 5 s (69 irreducible k-points) to 50 s (2,790 irreducible k-points) on 4 vCPUs (AMD EPYC), summing to 82 s.", "Together these used 73 vCPU-minutes."]}}